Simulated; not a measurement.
{"formula": "CaV2TeO8", "space_group": "C2/m", "property": "spin–orbit splittings at the band edges", "method": {"name": "r²SCAN with spin–orbit coupling", "program": "dft", "known_error": "In our tests on 11 semiconductors with no atom heavier than tellurium, r²SCAN's split-off energies were typically 5% under the measured ones (in Carrier and Wei, arXiv:cond-mat/0403409), while its gaps are usually too narrow, and its spin splittings have had only one test against measurement (Sakano et al., arXiv:1205.3005)."}, "notes": ["The bands, and so the gap, were made self-consistent with spin–orbit coupling, with no atom moved.", "The crystal has an inversion, which with time reversal keeps every level twofold, so no band's spins are split.", "Coordinates of k are in the reciprocal axes of the conventional cell.", "The remaining notes are on the crystal's structure and ground state.", "The gap in r²SCAN is typically 20 to 30% too narrow, by our tests."], "structure": {"cell": {"a": 8.64, "b": 5.789, "c": 7.102, "beta": 89.97}, "sites": [["Ca", "2a", 0, 0, 0], ["V", "4i", 0.3637, 0, 0.2629], ["Te", "2c", 0, 0, 0.5], ["O", "4i", 0.2424, 0, 0.4524], ["O", "4i", 0.265, 0, 0.0665], ["O", "8j", 0.024, 0.2449, 0.7286]], "relaxed_in": "r²SCAN", "starting_structure": "a calculated one from the Alexandria database"}, "values": {"r²SCAN_gap_without_the_coupling_eV": 1.87, "r²SCAN_gap_with_the_coupling_eV": 1.84, "valence_top_at": "near k = (0.17, 0, 0.42)", "conduction_bottom_at": "zone-boundary point k = (1, 0, 0)", "valence_spin_splitting_meV": 0, "valence_spin_splitting_coefficient_α_eV_Å": 0, "conduction_spin_splitting_meV": 0, "conduction_spin_splitting_coefficient_α_eV_Å": 0}, "ground_state": {"method": "r²SCAN", "program": "dft", "energy_above_hull_meV_per_atom": 58, "magnetic_order": "none"}, "notes_on_the_results": {"notes": ["Without the coupling, neither edge is a threefold level that lies clear of the other bands, so no split-off energy is given."]}, "run_times": {"this_property": ["r²SCAN+SOC single point with band energies (12 atoms, 48 k-points, with a search for the band edges over many further k-points): 11 s on 16 vCPUs (AMD EPYC)."]}}